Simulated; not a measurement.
{"formula": "C10H13N3O7", "space_group": "P2_1", "property": "spin–orbit splittings at the band edges", "method": {"name": "r²SCAN with spin–orbit coupling", "program": "dft", "known_error": "In our tests on 11 semiconductors with no atom heavier than tellurium, r²SCAN's split-off energies were typically 5% under the measured ones (in Carrier and Wei, arXiv:cond-mat/0403409), while its gaps are usually too narrow, and its spin splittings have had only one test against measurement (Sakano et al., arXiv:1205.3005)."}, "notes": ["The bands, and so the gap, were made self-consistent with spin–orbit coupling, with no atom moved.", "Coordinates of k are in the reciprocal axes of the conventional cell.", "The remaining notes are on the crystal's structure and ground state.", "In a crystal of molecules, the gap in r²SCAN+rVV10 was typically 35 to 45% narrower than by G₀W₀ in our tests."], "structure": {"cell": {"a": 5.351, "b": 8.046, "c": 14.919, "beta": 96.64}, "sites": [["C", "2a", 0.0026, 0.0152, 0.1944], ["C", "2a", 0.0162, 0.938, 0.0385], ["C", "2a", 0.0965, 0.4286, 0.8826], ["C", "2a", 0.0755, 0.9234, 0.3557], ["C", "2a", 0.1122, 0.5, 0.7188], ["C", "2a", 0.1062, 0.7378, 0.3451], ["C", "2a", 0.2161, 0.1147, 0.1911], ["C", "2a", 0.2294, 0.0359, 0.0377], ["C", "2a", 0.2548, 0.5306, 0.2533], ["C", "2a", 0.3312, 0.1258, 0.1129], ["H", "2a", -0.0041, 0.5792, 0.54], ["H", "2a", 0.0566, 0.371, 1.0218], ["H", "2a", 0.1172, 0.8954, 0.4956], ["H", "2a", 0.1835, 0.4105, 0.5482], ["H", "2a", 0.1611, 0.6235, 0.6954], ["H", "2a", 0.0847, 0.4618, 0.2624], ["H", "2a", 0.2631, 0.3527, 0.8803], ["H", "2a", 0.2579, 0.9818, 0.3541], ["H", "2a", 0.2855, 0.4267, 0.7283], ["H", "2a", 0.2932, 0.1824, 0.2509], ["H", "2a", 0.4133, 0.4825, 0.2984], ["H", "2a", 0.2961, 0.5275, 0.1838], ["H", "2a", 0.4966, 0.2019, 0.1095], ["O", "2a", 0.032, 0.6354, 0.3953], ["O", "2a", 0.2676, 0.9588, 0.8908], ["O", "2a", 0.2203, 0.7047, 0.2729], ["O", "2a", 0.2608, 0.2517, 0.4112], ["O", "2a", 0.3334, 0.7791, 0.5821], ["O", "2a", 0.4753, 0.3478, 0.5327], ["O", "2a", 0.471, 0.6414, 0.046], ["N", "2a", -0.0022, 0.9547, 0.4459], ["N", "2a", 0.3498, 0.0456, 0.9554], ["N", "2a", 0.4659, 0.2915, 0.4531]], "relaxed_in": "r²SCAN+rVV10", "starting_structure": "a measured one from the Crystallography Open Database"}, "values": {"r²SCAN_gap_without_the_coupling_eV": 2.53, "r²SCAN_gap_with_the_coupling_eV": 2.53, "valence_top_at": "zone-boundary point k = (0, 0, 0.5)", "conduction_bottom_at": "near k = (0.5, 0, −0.33)", "valence_spin_splitting_meV": 0, "valence_spin_splitting_coefficient_α_eV_Å": "under 0.05", "conduction_spin_splitting_meV": 0, "conduction_spin_splitting_coefficient_α_eV_Å": "under 0.05"}, "ground_state": {"method": "r²SCAN+rVV10", "program": "dft", "energy_above_hull_meV_per_atom": 411, "magnetic_order": "none"}, "notes_on_the_results": {"notes": ["Without the coupling, neither edge is a threefold level that lies clear of the other bands, so no split-off energy is given.", "Spins at the valence edge: the band's two branches lie within 1 meV of each other. Near the zone-boundary point k = (0, 0, 0.5) they have no splitting that is linear in k, or one with a coefficient under 0.05 eV Å.", "Spins at the conduction edge: the band's two branches lie within 1 meV of each other. Near the zone-boundary point k = (0.5, 0, −0.5) they have no splitting that is linear in k, or one with a coefficient under 0.05 eV Å.", "The remaining notes are on the crystal's structure and ground state.", "Its volume ends 8% smaller than in the measured structure from which it began. The calculation leaves out thermal and zero-point expansion."]}, "run_times": {"this_property": ["r²SCAN single point, 2 runs (66 atoms): 11 s (16 k-points) and 41 s (60 k-points) on 16 vCPUs (AMD EPYC).", "r²SCAN single point with band energies, 2 runs (66 atoms, 16 k-points): 34 s (bands at 41 k-points) and 41 s (bands at 67 k-points) on 16 vCPUs (AMD EPYC).", "r²SCAN+SOC single point with band energies (66 atoms, 16 k-points, with a search for the band edges over many further k-points): 2.7 min on 16 vCPUs (AMD EPYC).", "Together these used 77 vCPU-minutes."]}}